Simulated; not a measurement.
{"formula": "Sr", "space_group": "Fm-3m", "property": "relaxed structure and ground state", "method": {"name": "rVV10", "program": "VASP 6.6.1", "in_general": "The crystal is relaxed with density functional theory in VASP, a plane-wave PAW code, using rVV10, a nonlocal van der Waals functional, with spin. DFT starts from a learned potential's guess (PET-MAD or PET-OMat) where that lies near the starting structure, and from the starting structure too where the guess goes far. A few collinear magnetic orders are tried wherever a moment survives, and the relaxation keeps the starting symmetry unless such an order lowers it. All this is at 0 K, for perfectly ordered crystals, without zero-point energy, spin–orbit coupling or a Hubbard U. VASP gives the energies, forces and stresses, and our own optimiser moves the atoms and the cell, with the stress corrected for the finite cutoff."}, "structure": {"cell": {"a": 5.943}, "sites": [["Sr", "4a", 0, 0, 0]], "relaxed_in": "rVV10", "starting_structure": "a measured one from the Crystallography Open Database", "before_relaxation": {"space_group": "Fm-3m", "cell": {"a": 6.085}, "sites": [["Sr", "4a", 0, 0, 0]]}}, "values": {"volume_Å3_per_atom": 52.48, "density_g_per_cm3": 2.77, "formation_energy_eV_per_atom": 0.0, "band_gap_eV": 0.0, "magnetic_order": "none"}, "measured": ["Measured at an unlisted temperature: a = 6.085 Å (Wyckoff, Crystal Structures, volume 1, 1963; COD 9008484). The relaxed volume is 6.8% smaller."], "notes_on_the_results": {"notes": ["Relaxed Sr: space group Fm-3m, 1 atom in the primitive cell, 52.48 Å³ per atom, 2.77 g/cm³", "Neighbours: Sr has 12 Sr at 4.20 Å [cuboctahedron].", "Formation energy: 0.000 eV per atom, from fcc Sr (space group Fm-3m).", "Magnetism: no moments survive from a start with parallel spins.", "Band gap (rVV10): none, or under 0.05 eV, as the valence and conduction bands touch or nearly do. They are at most 0.02 eV apart, and the search goes no further. The density of states at the Fermi level, averaged over about 0.1 eV, is 0.84 per eV per atom."]}, "run_times": {"this_calculation": ["VASP, rVV10 single point (1 atom, 5×5×5 k-mesh, spin-polarised, light settings): 10 s on 16 vCPUs (AMD EPYC).", "The learned potential PET-OMat, finite-difference Hessian to precondition DFT's relaxation, 3 runs (1 atom): 7 to 10 s each on 4 vCPUs (Intel Xeon), summing to 26 s.", "VASP, rVV10 relaxation, 3 runs (1 atom): from 37 s (1,024 k-points, 3 steps) to 56 s (13×13×13 k-mesh, 3 steps) on 16 vCPUs, summing to 2.3 min.", "VASP, rVV10 single point with band energies (1 atom, 1,024 k-points, bands at 85 k-points): 71 s on 16 vCPUs (AMD EPYC).", "Together these used 61 vCPU-minutes."]}}